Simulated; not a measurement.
{"formula": "Cs3Bi2Br9", "space_group": "P-3m1", "property": "relaxed structure and ground state", "method": {"name": "revPBE", "program": "dft", "in_general": "The crystal is relaxed with density functional theory in a plane-wave PAW code, using revPBE, a GGA functional, with spin. DFT starts from a learned potential's guess (PET-MAD or PET-OMat) where that lies near the starting structure, and from the starting structure too where the guess goes far. A few collinear magnetic orders are tried wherever a moment survives, and the relaxation keeps the starting symmetry unless such an order lowers it. All this is at 0 K, for perfectly ordered crystals, without zero-point energy, spin–orbit coupling, a Hubbard U or long-range dispersion forces.", "caveats": ["Spin–orbit coupling, which is left out, may narrow this gap. In our tests on 266 insulators with bismuth, pooled over methods from PBE and r²SCAN to hybrids and G₀W₀, it took 0.45 eV off the gap in the median, and up to 1.7."]}, "structure": {"cell": {"a": 8.521, "c": 10.473}, "sites": [["Cs", "1a", 0, 0, 0], ["Cs", "2d", "1/3", "2/3", 0.3352], ["Bi", "2d", "1/3", "2/3", 0.822], ["Br", "3e", 0.5, 0, 0], ["Br", "6i", 0.1764, 0.8236, 0.6764]], "relaxed_in": "revPBE", "starting_structure": "a measured one from the Crystallography Open Database", "before_relaxation": {"space_group": "P-3m1", "cell": {"a": 7.972, "c": 9.867}, "sites": [["Cs", "1a", 0, 0, 0], ["Cs", "2d", "1/3", "2/3", 0.3331], ["Bi", "2d", "1/3", "2/3", 0.8082], ["Br", "3e", 0.5, 0, 0], ["Br", "6i", 0.1676, 0.8324, 0.6606]]}}, "values": {"volume_Å3_per_atom": 47.04, "density_g_per_cm3": 3.87, "formation_energy_eV_per_atom": -1.272, "band_gap_eV": 2.81, "least_direct_gap_eV": 2.81, "magnetic_order": "none"}, "measured": ["Measured at an unlisted temperature: a = 7.972 Å and c = 9.867 Å (Lazarini, Acta Crystallographica B 33, 2961, 1977; COD 2106376). The relaxed volume is 21.3% larger. In the measured cell, the relaxed fractional coordinates put every atom within 0.20 Å of its measured place. One Bi atom's 6 nearest Br in the measured crystal lie at a mean of 2.85 Å, and in the relaxed one the same atoms lie at a mean of 2.93 Å. Either the calculation or the measurement may be at fault, since published coordinates are often much less sure than the cell."], "notes_on_the_results": {"notes": ["Relaxed Cs₃Bi₂Br₉: space group P-3m1, 14 atoms in the primitive cell, 47.04 Å³ per atom, 3.87 g/cm³", "Neighbours: Cs1 has 12 Br (6 at 4.26 and 6 at 4.27 Å) [CsBr₁₂ cuboctahedron]. Cs2 has 12 Br (9 at 4.26 and 3 at 4.29 Å) [CsBr₁₂ cuboctahedron]. Bi has 6 Br (3 at 2.77 and 3 at 3.09 Å). Br1 has 2 Bi at 3.09 Å (180° apart) and 4 Cs (2 at 4.26 and 2 at 4.29 Å). Br2 has 1 Bi at 2.77 Å and 4 Cs (3 at 4.26 and 1 at 4.27 Å).", "Formation energy: −1.272 eV per atom, from bcc Cs (space group Im-3m), rhombohedral Bi (space group R-3m) and solid Br₂ (space group Cmce).", "Magnetism: no moments survive from a start with parallel spins.", "Band gap (revPBE): 2.81 eV, direct, at Γ. Spin–orbit coupling, which is left out, may narrow this gap. In our tests on 266 insulators with bismuth, pooled over methods from PBE and r²SCAN to hybrids and G₀W₀, it took 0.45 eV off the gap in the median, and up to 1.7."]}, "run_times": {"this_calculation": ["revPBE single point (14 atoms, 18 k-points, spin-polarised): 12 s on 4 vCPUs (AMD EPYC).", "revPBE relaxation (14 atoms, 18 k-points, 10 steps): 22 s on 4 vCPUs (AMD EPYC).", "revPBE relaxation (14 atoms, 72 k-points, 2 steps): 16 s on 16 vCPUs (AMD EPYC).", "revPBE single point with band energies, 2 runs (14 atoms, 18 k-points): 6 s (bands at 4 k-points) and 17 s (bands at 35 k-points) on 4 vCPUs (AMD EPYC).", "Together these used 8.1 vCPU-minutes."]}}